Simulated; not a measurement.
{"formula": "CsCoF4", "space_group": "P-1", "property": "magnetic ground state among collinear orders", "method": {"name": "r²SCAN+U (U = 2.3 eV on Co)", "program": "dft", "known_error": "On oxides and halides with a U in our tests, it told rightly whether a magnet has a net moment or is an antiferromagnet in 158 of 184, missed measured ordered moments by 0.3 μB on average, and gave an order to 10 of 11 that really have none. Its competing phases and elements may have used any of our builds. Put on one zero, their energies agreed within 0.13 meV per atom in nine of ten, but about one magnetic run in fifty ended in another state."}, "notes": ["The moments are spins alone, and a site's is that within a sphere whose radius is about 0.4 of its atom's shortest bond.", "A label such as F1 counts that element's sites, in the structure's order.", "In our tests on five chlorides and bromides, the gap in r²SCAN with a U was up to 1.5 eV too narrow. We have tested no fluoride, whose gap may be several eV too narrow."], "caution": "Some of these results are doubtful; see the notes after them.", "structure": {"cell": {"a": 5.06, "b": 6.771, "c": 7.302, "alpha": 112.76, "beta": 109.62, "gamma": 91.15}, "sites": [["Cs", "2i", 0.0578, 0.1739, 0.3415], ["Co", "2i", 0.3109, 0.604, 0.1256], ["F", "2i", 0.0531, 0.3081, 0.9774], ["F", "2i", 0.3059, 0.6163, 0.3749], ["F", "2i", 0.3386, 0.5343, 0.8498], ["F", "2i", 0.4832, 0.1151, 0.7541]], "relaxed_in": "r²SCAN+U (U = 2.3 eV on Co)", "starting_structure": "a calculated one from the Alexandria database"}, "values": {"magnetic_order": "antiferromagnetic", "kind_of_order_is_decided_in_this_method": true, "net_moment_μB_per_formula_unit": 0.0, "site_moments_μB": {"Co": [3.05, -3.05], "F1": [0.14, -0.14], "F2": [0.2, -0.2], "F3": [0.04, -0.04], "F4": [0.14, -0.14]}, "list_of_orders": [{"order": "the ground state's order (spins opposed in none of the Co–Co pairs at 3.03 Å, all at 3.06 Å, all at 5.67 Å and all at 5.89 Å)", "energy_meV_per_magnetic_atom": -4.3}, {"order": "spins opposed in none of the Co–Co pairs at 3.03 Å, all at 3.06 Å, all at 5.67 Å and none at 5.89 Å", "energy_meV_per_magnetic_atom": -4.3}, {"order": "spins opposed in none of the Co–Co pairs at 3.03 Å, all at 3.06 Å, none at 5.67 Å and all at 5.89 Å", "energy_meV_per_magnetic_atom": -4.2}, {"order": "spins opposed in none of the Co–Co pairs at 3.03 Å, all at 3.06 Å, none at 5.67 Å and none at 5.89 Å", "energy_meV_per_magnetic_atom": -4.2}, {"order": "parallel spins", "energy_meV_per_magnetic_atom": 0}, {"order": "spins opposed in all of the Co–Co pairs at 3.03 Å, all at 3.06 Å, all at 5.67 Å and all at 5.89 Å", "energy_meV_per_magnetic_atom": 0.6}]}, "ground_state": {"method": "r²SCAN+U", "program": "dft", "energy_above_hull_meV_per_atom": 31}, "notes_on_the_results": {"notes": ["By their coarse meshes of k-points, the list's energies can be several meV off.", "The crystal lies 31 meV per atom above another structure of this formula, one from the Materials Project in space group I4/mcm.", "Spins are parallel out to 3.03 Å, and opposed in all of the Co–Co pairs at 3.08 Å. The spins form alternating (1 0 −2) layers, 3.2 Å apart.", "This is the lowest state found from 17 collinear starts. The list's distances and energies, per Co, are from rougher runs with fewer k-points, on the structure relaxed from parallel spins. With the two compared states relaxed and with the full k-points, this state lies 5.3 meV per Co below parallel spins. The list leaves out further states, from −0.2 up.", "The electrons with a U may settle in several states, and this is the lowest that a search found in this cell."]}}